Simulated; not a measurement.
{"formula": "HfO2", "space_group": "C2/m", "property": "effective masses", "method": {"name": "r²SCAN without spin–orbit coupling or phonons, as the bare bands' conductivity masses, averaged over each edge's carriers at 300 K", "program": "Our DFT code and BoltzTraP2 26.3.1", "known_error": "In our tests against HSE06 with spin–orbit coupling, r²SCAN's mean masses were 8% off for the electrons of 12 semiconductors and 13% off for the holes of nine, which were mostly too light."}, "notes": ["A carrier's mass is the harmonic mean over directions.", "The distance to the next band is the least at one k-point, among the states within 0.1 eV of the edge.", "Coordinates of k are in the reciprocal axes of the conventional cell.", "The remaining notes are on the crystal's structure and ground state.", "The gap in r²SCAN is typically 20 to 30% too narrow, by our tests."], "values": {"electron_mass_mₑ": 1.3, "electron_masses_by_direction_mₑ": {"at 5° from [101]": 0.86, "along b": 1.5, "along [10−1]": 1.9}, "electron_density_of_states_mass_mₑ": 1.3, "effective_density_of_conduction_states_at_300_K_per_cm3": 3.8e+19, "conduction_bottom_at": "zone-boundary point k = (0, 1, 0)", "distance_to_the_next_conduction_band_eV": 0.91, "hole_mass_mₑ": 2.3, "hole_masses_by_direction_mₑ": {"at 13° from the normal to the bc plane": 1.3, "along b": 2.3, "at 13° from c": 7.5}, "hole_density_of_states_mass_mₑ": 2.7, "effective_density_of_valence_states_at_300_K_per_cm3": 1.1e+20, "valence_top_at": "Γ", "distance_to_the_next_valence_band_eV": 0.03}, "structure": {"cell": {"a": 6.068, "b": 8.866, "c": 5.677, "beta": 121.26}, "sites": [["Hf", "2a", 0, 0, 0], ["Hf", "4h", 0, 0.1821, 0.5], ["O", "4i", 0.1762, 0, 0.7697], ["O", "8j", 0.2047, 0.1701, 0.2862]], "relaxed_in": "r²SCAN", "starting_structure": "a calculated one from the Alexandria database"}, "ground_state": {"method": "r²SCAN", "program": "our DFT code", "energy_above_hull_meV_per_atom": 121, "magnetic_order": "none"}, "repeats": [{"of": "a calculation of effective masses", "report": ["Carrier masses, on the structure that our DFT code relaxed, by BoltzTraP2 on VASP's bands in r²SCAN without spin–orbit coupling, whose gap is 5.04 eV. They are averaged over the carriers in all of a band edge's valleys at 300 K, with one relaxation time. Below, k is in the reciprocal axes of the conventional cell.", "Electrons, whose edge lies at the zone-boundary point k = (0, 1, 0): 0.86 mₑ at 6° from [101], 1.53 along b and 1.88 along [10−1], with a harmonic mean of 1.27. Their density-of-states mass, with all bands and valleys, is 1.33 mₑ. At the edge's own wavevector, the next band lies 1.06 eV higher. Among the states within 0.1 eV of the edge, that vertical distance falls to about 0.91 eV.", "Holes, whose edge lies at Γ: 1.35 mₑ at 12° from the normal to the bc plane, 2.35 along b and 6.98 at 12° from c, with a harmonic mean of 2.29. Their density-of-states mass, with all bands and valleys, is 2.67 mₑ. At the edge's own wavevector, the next band lies 0.11 eV lower. Among the states within 0.1 eV of the edge, that vertical distance falls to about 0.02 eV.", "Each run chooses its own uniform k-mesh, which here has 448 points, so part of any difference from another run may be the mesh's."], "run_times": {"this_calculation": ["BoltzTraP2, band interpolation and Boltzmann transport (9 atoms, 4 bands, 647 irreducible k-points): 12 s on 4 vCPUs (AMD EPYC)."]}}], "notes_on_the_results": {"notes": ["The remaining notes are on the crystal's structure and ground state.", "The crystal lies 121 meV per atom above another structure of this formula, a measured one (COD 1528988) in space group P2_1/c."]}, "run_times": {"this_property": ["Our DFT code, r²SCAN single point with band energies (9 atoms, 72 k-points, bands at 129 k-points): 13 s on 4 vCPUs (AMD EPYC).", "Our DFT code, r²SCAN single point with band energies, 4 runs (9 atoms, 72 k-points): from 9 s (bands at 259 k-points) to 22 s (bands at 320 k-points) on 16 vCPUs, summing to 52 s.", "BoltzTraP2, band interpolation and Boltzmann transport (9 atoms, 4 bands, 647 irreducible k-points): 10 s on 4 vCPUs (AMD EPYC).", "Together these used 15 vCPU-minutes."]}}